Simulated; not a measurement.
{"formula": "RbSrInBr6", "space_group": "P-31c", "property": "orbital make-up of the electronic states", "method": {"name": "r²SCAN+rVV10, with Löwdin's projections of the states", "program": "our DFT code", "known_error": "In our tests on 61 crystals, our DFT code and VASP agreed within 0.05 eV on a centre and 1 point on a share nine times in ten, but another choice of orbitals often changes a share by 10 to 60% of itself, and typically moves a centre by 0.1 eV, or by 0.3 for an early metal's d and 0.7 for a metal's p."}, "notes": ["Our DFT code projects the states on free atoms' orbitals, made orthogonal by Löwdin's method, and our own script averages over energy, so counts and shares are approximate.", "A shell's centre is the mean energy of the middle 80% of its filled states, over all its element's atoms, and its marks are the means around their 10% and 90% points. Its count includes its share of the bonds, so a formally empty shell has one too.", "Energies are from the valence-band top, and states are counted down to −17 eV. A shell may have gaps between its marks, so its centre is a mean and needn't be a level. Weight in a distant band can pull a mark far out, and the centre too.", "The shares of the highest filled and the lowest empty state are means over any states that are degenerate with them. Those within 0.3 eV can differ, since a flatter band nearby can outweigh that state.", "The rest of the states lies in shells that aren't named, such as most elements' outer s, or in no orbital, as between the atoms. Most metals' empty p shells aren't projected on, so their neighbours' counts and shares take in part of that weight.", "The empty d shell of Sr is projected on for the shares, and not for the counts.", "The d shell of Sr is wide enough to take in part of the neighbours' states, so its weight in the filled states can be too high.", "These states are calculated without spin–orbit coupling, which would split Br 4p, In 5p and Rb 4p.", "The remaining notes are on the crystal's structure and ground state.", "The gap of a halide in r²SCAN+rVV10 is typically 25 to 35% too narrow, by our tests."], "structure": {"cell": {"a": 7.531, "c": 13.799}, "sites": [["Rb", "2b", 0, 0, 0], ["Sr", "2c", "1/3", "2/3", 0.25], ["In", "2d", "2/3", "1/3", 0.25], ["Br", "12i", 0.0348, 0.3888, 0.6345]], "relaxed_in": "r²SCAN+rVV10", "starting_structure": "a calculated one from the Alexandria database"}, "values": {"filled_shells": {"Rb 4p": {"electrons_per_atom": 6.0, "centre_eV": -8.78, "lower_mark_eV": -8.8, "upper_mark_eV": -8.7}, "In 5s": {"electrons_per_atom": 0.9, "centre_eV": -5.18, "lower_mark_eV": -13.3, "upper_mark_eV": -4.3}, "In 5p": {"electrons_per_atom": 1.5, "centre_eV": null, "lower_mark_eV": null, "upper_mark_eV": -2.1}, "Br 4p": {"electrons_per_atom": 5.6, "centre_eV": -0.89, "lower_mark_eV": -2.4, "upper_mark_eV": -0.1}}, "shares_within_0.3_eV_of_the_valence_band_top_percent": {"Br 4p": 98, "Sr 4d": 1, "the rest": 1}, "shares_within_0.3_eV_of_the_conduction_band_bottom_percent": {"In 5s": 48, "Br 4p": 36, "Sr 4d": 6, "the rest": 10}, "shares_of_the_highest_filled_state_percent": {"Br 4p": 99, "Sr 4d": 1}, "shares_of_the_lowest_empty_state_percent": {"In 5s": 42, "Br 4p": 28, "Sr 4d": 5, "the rest": 25}}, "ground_state": {"method": "r²SCAN+rVV10", "program": "our DFT code", "energy_above_hull_meV_per_atom": 51, "magnetic_order": "none"}, "notes_on_the_results": {"notes": ["Part of In 5p lies far down, among the s bands, which pull its lower mark down to −13.2 eV, and can pull its centre too, which comes out at −5.84 eV, so neither is given as a value.", "The highest energy at which Rb 4p holds most of the states is −8.73 eV, and the next band begins 4.25 eV above that."]}, "run_times": {"this_property": ["Our DFT code, r²SCAN+rVV10 single point with density of states, 2 runs (18 atoms, 48 k-points, 324-point k-mesh for the density of states): 33 to 41 s each on 16 vCPUs (Intel Xeon).", "Of these, the runs added for the analysis of the shells (methods run: r²SCAN+rVV10) used 8.8 vCPU-minutes.", "Of these, the runs added for the analysis of the band edges (methods run: r²SCAN+rVV10) used 11 vCPU-minutes.", "A calculation may also rest on runs that weren't added for it."]}}